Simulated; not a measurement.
{"formula": "BaHf(BO3)2", "space_group": "R-3", "property": "band gap under pressure", "method": {"name": "r²SCAN, from cells of slightly less and more volume with the shape and atoms relaxed, at 0 K", "program": "dft", "known_error": "In our tests of r²SCAN on nine mostly stiff crystals without moments, the gap's dE/d ln V was on average 1.0 eV from the measured one and its dE/dP 7 meV per GPa, though a soft crystal's error per GPa can be many times that."}, "notes": ["The slopes leave out spin–orbit coupling, which can change them.", "The remaining notes are on the crystal's structure and ground state.", "The gap in r²SCAN is typically 20 to 30% too narrow, by our tests."], "caution": "Some of these results are doubtful; see the notes after them.", "structure": {"cell": {"a": 5.163, "c": 16.93}, "sites": [["Ba", "3a", 0, 0, 0], ["Hf", "3b", 0, 0, 0.5], ["B", "6c", 0, 0, 0.2377], ["O", "18f", 0.0333, 0.4618, 0.9061]], "relaxed_in": "r²SCAN", "starting_structure": "a calculated one from the Alexandria database"}, "values": {"gap_slope_with_pressure_meV_per_GPa": -0.8, "gap_slope_with_log_volume_eV": 0.07, "least_direct_gap_slope_with_log_volume_eV": 0.07, "hydrostatic_bulk_modulus_GPa": 85.4}, "ground_state": {"method": "r²SCAN", "program": "dft", "energy_above_hull_meV_per_atom": 0, "band_gap_eV": 5.42, "band_gap_with_spin_orbit_eV": 5.4, "magnetic_order": "none"}, "notes_on_the_results": {"notes": ["With 2% less and more volume (steps of 0.02 in ln V), and the shape and atoms relaxed, the pressure changes by +1.78 and −1.63 GPa, which is a bulk modulus of 85.4 GPa. Each 1% of volume changes a by 0.08% and c by 0.84%.", "The r²SCAN gap changes by −2 meV when squeezed and by +1 meV when stretched, so dE/d ln V is 0.07 eV and dE/dP is −0.8 meV per GPa.", "The gap stays direct, so the least direct gap has nearly the same slope.", "A slope of under 1 eV in the volume is within the method's error, so even its sign is unsure."]}, "run_times": {"this_property": ["r²SCAN relaxation in a fixed cell, 5 runs (10 atoms, 320 k-points): from 6 s (1 step) to 20 s (4 steps) on 16 vCPUs, summing to 56 s.", "r²SCAN single point with band energies, 3 runs (10 atoms, 81 k-points, bands at 51 k-points): 15 to 16 s each on 4 vCPUs (Intel Xeon), summing to 46 s.", "Together these used 18 vCPU-minutes."]}}